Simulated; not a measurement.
{"formula": "AgI", "space_group": "P6_3mc", "property": "relaxed structure and ground state", "method": {"name": "optB88-vdW", "program": "VASP 6.6.1", "in_general": "The crystal is relaxed with density functional theory in VASP, a plane-wave PAW code, using optB88-vdW, a nonlocal van der Waals functional, with spin. DFT starts from a learned potential's guess (PET-MAD or PET-OMat) where that lies near the starting structure, and from the starting structure too where the guess goes far. A few collinear magnetic orders are tried wherever a moment survives, and the relaxation keeps the starting symmetry unless such an order lowers it. All this is at 0 K, for perfectly ordered crystals, without zero-point energy, spin–orbit coupling or a Hubbard U. VASP gives the energies, forces and stresses, and our own optimiser moves the atoms and the cell, with the stress corrected for the finite cutoff.", "caveats": ["Spin–orbit coupling, which is left out, may narrow this gap. In our tests on 207 iodides, pooled over methods from PBE and r²SCAN to hybrids and G₀W₀, it took 0.2 eV off the gap in the median, and up to 0.5."]}, "structure": {"cell": {"a": 4.643, "c": 7.637}, "sites": [["Ag", "2b", "1/3", "2/3", 0], ["I", "2b", "1/3", "2/3", 0.3729]], "relaxed_in": "optB88-vdW", "starting_structure": "a measured one from the Crystallography Open Database", "before_relaxation": {"space_group": "P6_3mc", "cell": {"a": 4.59, "c": 7.52}, "sites": [["Ag", "2b", "1/3", "2/3", 0], ["I", "2b", "1/3", "2/3", 0.37]]}}, "values": {"volume_Å3_per_atom": 35.64, "density_g_per_cm3": 5.47, "formation_energy_eV_per_atom": -0.201, "band_gap_eV": 1.23, "least_direct_gap_eV": 1.23, "magnetic_order": "none"}, "measured": ["Measured at an unlisted temperature: a = 4.590 Å and c = 7.520 Å (Helmholz, The Journal of Chemical Physics, 1935; COD 1011025). Cells that old were often given in kX units, and so may be 0.2% too short. The relaxed volume is 3.9% larger. In the measured cell, the relaxed fractional coordinates put every atom within 0.02 Å of its measured place."], "notes_on_the_results": {"notes": ["Relaxed AgI: space group P6_3mc, 4 atoms in the primitive cell, 35.64 Å³ per atom, 5.47 g/cm³", "Neighbours: Ag has 4 I at 2.85 Å [AgI₄ tetrahedron]. I has 4 Ag at 2.85 Å.", "Formation energy: −0.201 eV per atom, from fcc Ag (space group Fm-3m) and solid I₂ (space group Cmce).", "Magnetism: no moments. No lower state came from starting with parallel or opposed spins.", "Band gap (optB88-vdW): 1.23 eV, direct, at Γ. Spin–orbit coupling, which is left out, may narrow this gap. In our tests on 207 iodides, pooled over methods from PBE and r²SCAN to hybrids and G₀W₀, it took 0.2 eV off the gap in the median, and up to 0.5."]}, "run_times": {"this_calculation": ["The learned potential PET-MAD, first guess at the structure, which DFT may not use (4 atoms): 11 s on 4 vCPUs (AMD EPYC).", "VASP, optB88-vdW single point, 3 runs (4 atoms, 48 k-points, light settings): from 21 s to 33 s (both of those: spin-polarised) on 16 vCPUs, summing to 76 s.", "The learned potential PET-OMat, finite-difference Hessian to precondition DFT's relaxation, 2 runs (4 atoms): 8 s each on 4 vCPUs (Intel Xeon).", "VASP, optB88-vdW relaxation, 2 runs (4 atoms): 85 s (48 k-points, 4 steps) and 2.0 min (196 k-points, 3 steps) on 16 vCPUs.", "VASP, optB88-vdW single point with band energies (4 atoms, 75 k-points, bands at 63 k-points): 47 s on 16 vCPUs (AMD EPYC).", "Together these used 90 vCPU-minutes."]}}